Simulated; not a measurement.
{"formula": "MgZnSe2", "space_group": "P3m1", "property": "point defect", "of": {"defect": "N on Se's site", "site": ["Se", "1b", "1/3", "2/3", 0.1341]}, "method": {"name": "r²SCAN+rVV10 supercell at one k-point, searched from several starting structures in PBEsol, corrected for its size, and set against HSE06's band edges", "program": "VASP 6.6.1, with our DFT code for the band edges and the permittivity, and pydefect 0.10.1 for the correction", "known_error": "Twenty-four acceptors' levels were 0.26 eV from measured ones on average, and mostly too deep; formation energies were 0.5 eV off for Schottky and Frenkel pairs, nearly all in halides, and a like calculation of neutral oxygen vacancies was 0.8 eV off."}, "notes": ["Only the nearest neighbours are listed, so longer bonds may be left out.", "The remaining notes are on the crystal's structure and ground state.", "The gap in r²SCAN+rVV10 is typically 20 to 30% too narrow, by our tests."], "caution": "Some of these results are doubtful; see the notes after them.", "values": {"stable_charges": null, "transition_levels": null, "formation_energy_with_fermi_level_at_valence_band_top_eV": null, "formation_energy_with_fermi_level_in_mid_gap_eV": null}, "structure": {"cell": {"a": 4.086, "c": 6.706}, "sites": [["Mg", "1a", 0, 0, 0], ["Zn", "1b", "1/3", "2/3", 0.4989], ["Se", "1a", 0, 0, 0.6157], ["Se", "1b", "1/3", "2/3", 0.1341]], "relaxed_in": "r²SCAN+rVV10", "starting_structure": "a calculated one from the Open Quantum Materials Database"}, "ground_state": {"method": "r²SCAN+rVV10", "program": "our DFT code", "energy_above_hull_meV_per_atom": 33, "magnetic_order": "none"}, "notes_on_the_results": {"notes": ["Charges from +1 to −1 were calculated, in a supercell of 48 atoms whose images lie 10.6 Å apart. There, at one mean-value k-point, away from Γ, VASP relaxed nine defect structures with PBEsol, and then, with r²SCAN+rVV10, the best at each charge that the defect held. A relaxation stops, often at its first step in the second functional, once it is predicted to gain under 4 meV more in the first or 8 meV in the second, and that gain is counted. One that runs out of steps may have up to 50 meV left. The size correction (after Kumagai and Oba) uses a static permittivity of 8.0 to 8.1 by axis. Of two sites it is on the one that is lowest at a charge of −1, by 0.65 eV in PBEsol. Its other charges were started only there, and on another site its levels may differ.", "The band edges are HSE06's, by our DFT code, 2.8 eV apart. Aligned by the mean electrostatic potential, HSE06's valence-band top lies 0.33 eV below r²SCAN+rVV10's, and its conduction-band bottom 0.21 eV above r²SCAN+rVV10's, whose gap is 2.23 eV with the supercell's settings. Unless it is said below, a deep level stays put while those edges move, so its depth changes by that edge's shift.", "The defect's levels aren't settled, since at a charge of +1 the whole cell rearranged. Started from the same rearrangement, the perfect supercell gains nothing that matters in PBEsol, so the rearrangement is the defect's own, and reaches too far for this cell.", "The study goes on without counting those runs of the defect, so none of the numbers below is settled. That leaves no calculated state at a charge of +1, though one there may be stable. It may lie far lower, so any formation energy below may be far too high, and any charge beyond those that were calculated is a guess. As the Fermi level rises through the gap, the defect's charge goes from 0 to −1. (0/−1) lies 0.53 eV above the valence-band top and 2.25 eV below the conduction-band bottom: its hole traps itself on a single N (one with 3 Mg and 1 Zn neighbours). That comes from the closed shell's own orbital, counted from the band edge, which avoids the self-interaction that spreads such a carrier. This level moves with that edge, so HSE06's shift is no part of its depth. In our tests a carrier that spreads this far over its neighbours came out 0.2 to 0.3 eV too deep in a cell of the usual size.", "At a charge of −1, it has 1 Zn at 1.94 Å and 3 Mg at 2.01 Å, where Se had 1 Zn at 2.45 Å and 3 Mg at 2.52 Å. At a charge of 0 the defect has the trapped hole. 44% of its orbital is on one N, with 9% on one Se nearby. The N's bond to Zn, of 1.94 Å, lengthens by 0.03 Å, and its 3 bonds to Mg, of 2.01 Å, lengthen by between 0.07 and 0.10 Å.", "Formation energy, not settled: 1.41 eV with the Fermi level in mid-gap (2.27 eV at the valence-band top and 0.02 eV at the conduction-band bottom), under the conditions of growth that favour the defect most, with chemical potentials, counted from the elements at 0 K, of −1.03 eV for N and −1.66 eV for Se, in equilibrium with N₂ gas at 1000 K and 1 bar, elemental Zn and solid ZnSe from the Materials Project. These energies put the crystal 33 meV per atom above its competing phases of other formulas, so it is taken as level with them, which narrows the chemical potentials' range or fixes them.", "At a charge of 0 the defect can capture an electron from the conduction-band bottom, which frees 2.25 eV. Its luminescence isn't settled, since its levels aren't, so these numbers are only for information. The atoms then move, by 1.8 amu^½ Å in mass-weighted distance, and give 0.30 eV to phonons, so the emission peaks at 1.94 eV. Of that relaxation, 0.12 eV is the correction for the cell's size, mostly for the ions' polarisation beyond it. The motion and its forces are only those within the cell. By the forces that set off that motion, the phonons' mean energy is 41 meV, and so the Huang–Rhys factor is 7.4. That makes the band 0.26 eV wide at half its height in the cold, and 0.32 eV at 300 K. The two states' parabolas cross 3.1 eV up, which is the classical barrier to capture without light. Any error in HSE06's gap passes into these energies.", "At a charge of +1 at least one starting structure didn't settle, or rearranged the whole cell, and is left out.", "These further numbers aren't settled. A state at a charge of +1 isn't counted, since the whole cell rearranged. If it is counted, then by r²SCAN+rVV10's own states, at +1 and −1, without the trapped one, the uncounted state at a charge of +1 misses being stable by 0.39 eV.", "The remaining notes are on the crystal's structure and ground state.", "Another structure of this formula, one from Alexandria in space group Pna2_1, lies 9 meV per atom below the crystal."]}, "run_times": {"this_property": ["Our DFT code, r²SCAN single point, 2 runs (4 atoms): 5 s (450 k-points) and 6 s (144 k-points) on 4 vCPUs (AMD EPYC).", "Our DFT code, r²SCAN single point with band energies, 2 runs (4 atoms, 144 k-points): 4 s (bands at 4 k-points) and 6 s (bands at 82 k-points) on 4 vCPUs (AMD EPYC).", "Our DFT code, HSE06 single point (4 atoms, 144 k-points): 14 s on 16 vCPUs (AMD EPYC).", "Our DFT code, r²SCAN single point with band energies (4 atoms, 240 k-points, bands at 4 k-points): 7 s on 4 vCPUs (AMD EPYC).", "Our DFT code, r²SCAN DFPT Γ-point phonons, permittivity and Born charges with their ground state (4 atoms, 196 k-points, further k-points of its own for the field's response): 58 s on 4 vCPUs (AMD EPYC).", "pydefect, finite-size charge corrections, 17 runs: 2 to 3 s each on 4 vCPUs (AMD EPYC), summing to 41 s.", "Its runs, timed or not, include those on the perfect crystal, and any on an element, but not those behind its hull of competing phases."]}}